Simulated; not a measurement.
{"material": "amorphous Sb₂₇As₁₇Ge₁₂Se₄₄", "nominal_atomic_percent": {"As": 17.0, "Ge": 12.0, "Sb": 27.0, "Se": 44.0}, "how_its_cells_were_made": "A learned potential (a NEP) cooled 6 melts of about 100 atoms (starting temperature 1200 K) at 0.7 K/ps, under 0.3 GPa, and another, PET-MAD, annealed them. VASP, in r²SCAN+rVV10 without spin, then relaxed each glass's atoms and volume at 0 K. The melts were cooled under a load, which was chosen to bring six trial glasses near their measured densities. So fast a quench leaves more disorder than a real glass has, and the composition may really crystallise or unmix.", "cell": "Number 1 of 6. One cell's values scatter about the glass's.", "atoms_in_the_cell": {"As": 17, "Ge": 12, "Sb": 27, "Se": 44}, "structure": {"method": "A learned potential's quench, last relaxed in r²SCAN+rVV10 by our DFT code.", "cubic_cell_side_angstrom": 14.398, "positions_angstrom": {"As": [[13.31, 13.24, 3.4], [13.37, 4.93, 10.89], [1.81, 8.13, 2.95], [12.98, 2.36, 4.75], [2.08, 5.86, 8.99], [14.37, 8.83, 9.74], [1.53, 8.03, 8.04], [5.52, 11.29, 5.2], [6.76, 2.7, 5.91], [1.7, 13.07, 12.6], [8.16, 3.52, 1.49], [0.61, 13.39, 5.22], [5.82, 11.56, 7.61], [3.2, 10.39, 5.21], [14.33, 13.73, 14.15], [3.89, 0.31, 6.22], [7.01, 3.88, 3.64]], "Ge": [[8.59, 9.59, 5.94], [9.34, 7.0, 8.0], [12.77, 6.92, 9.59], [0.51, 4.76, 7.45], [5.91, 7.3, 0.39], [9.14, 2.39, 5.82], [12.51, 13.15, 12.67], [13.4, 7.29, 0.94], [13.5, 1.17, 2.64], [9.09, 8.67, 2.35], [12.24, 5.47, 13.0], [11.47, 12.02, 9.99]], "Sb": [[6.41, 0.13, 5.35], [1.4, 5.7, 11.64], [4.0, 13.31, 8.46], [10.61, 3.14, 2.64], [11.31, 9.99, 3.21], [1.36, 0.8, 10.86], [4.5, 4.8, 8.43], [3.78, 9.51, 8.59], [4.65, 4.22, 2.49], [8.81, 0.85, 11.14], [7.59, 6.41, 11.67], [1.07, 1.74, 5.38], [7.91, 13.25, 7.54], [2.46, 2.24, 14.25], [11.82, 0.16, 5.88], [8.43, 6.08, 4.74], [10.02, 3.54, 10.51], [12.65, 7.48, 3.52], [7.98, 0.92, 0.86], [6.25, 12.01, 1.29], [3.75, 4.17, 5.55], [5.96, 9.53, 11.82], [13.83, 13.61, 7.71], [9.3, 11.47, 13.39], [5.25, 0.31, 11.48], [3.38, 12.88, 4.35], [0.14, 11.65, 1.55]], "Se": [[7.01, 1.9, 12.85], [5.49, 7.34, 10.4], [1.31, 2.08, 2.25], [4.9, 6.75, 2.49], [9.6, 1.01, 3.85], [7.32, 8.93, 3.94], [1.12, 8.24, 11.75], [11.97, 1.74, 0.92], [3.29, 14.11, 14.06], [10.26, 4.44, 5.71], [8.74, 12.01, 1.75], [3.54, 2.26, 11.18], [10.65, 7.88, 9.99], [9.78, 6.35, 2.52], [5.04, 6.27, 6.37], [0.51, 2.42, 7.93], [0.07, 9.37, 4.1], [13.56, 4.92, 0.51], [12.58, 10.94, 11.82], [5.74, 0.2, 1.83], [12.31, 11.45, 7.86], [4.44, 8.9, 13.84], [12.23, 10.63, 0.87], [9.19, 11.77, 10.4], [1.14, 8.34, 0.63], [6.77, 1.07, 9.44], [6.82, 12.35, 13.12], [11.92, 7.78, 13.52], [12.84, 5.97, 7.37], [6.1, 5.29, 13.52], [0.32, 2.25, 12.77], [2.15, 11.53, 8.0], [10.5, 8.19, 5.97], [1.37, 5.25, 5.28], [7.98, 8.61, 0.24], [3.91, 10.75, 10.88], [3.46, 9.87, 2.81], [12.33, 14.29, 10.53], [7.65, 4.48, 9.96], [10.12, 4.31, 13.01], [7.51, 8.8, 7.86], [9.13, 11.85, 5.6], [10.27, 1.37, 7.66], [10.48, 13.76, 13.72]]}}, "density": {"method": "The volume that VASP's r²SCAN+rVV10 gave after the learned potential's quench.", "known_error": "It was about 4% under the measured density in 32 chalcogenide glasses and films.", "g_per_cm3": 4.96}, "thermal_conductivity": {"method": "Calculated by the harmonic theory of Allen and Feldman, in r²SCAN+rVV10 without spin, by our plane-wave PAW DFT code. That relaxed the cell's atoms again at its volume, to 0.003 eV/Å, and found its force constants by perturbation theory, at 300 eV and Γ. They were interpolated to 4×4×4 wavevectors, with the long-ranged forces of the Born charges. A mode's diffusivity sums its couplings to the others by the heat flux, and we gave that sum's delta function a Gaussian's standard deviation of 0.37 meV, which is four spacings of the lower half of the modes. The modes have Bose–Einstein statistics, and the structure is frozen at every temperature. Anharmonicity, the long free paths of sound waves, any electrons' heat and a film's interfaces are left out.", "known_error": "It usually reads low, and it failed its check on changes. For about 35 chalcogenide glasses and films at room temperature, it gave a median of about 0.75 of the measured value, and 0.6 to 1.15 for eight in ten. Most bulk selenides read about 0.7, as did Ge₂Sb₂Te₅, the best-measured film, while one laboratory's films and two Te-rich glasses mostly read high. It followed the changes among bulk Ge–Ga–Se glasses, but among like tellurides it did worse than assuming none. Other temperatures are unchecked, and many such glasses soften or crystallise below 600 K.", "at_300_k_w_per_m_k": 0.142, "along_x_y_and_z_at_300_k_w_per_m_k": [0.136, 0.135, 0.156], "by_temperature_w_per_m_k": {"100 K": 0.13, "150 K": 0.137, "200 K": 0.14, "250 K": 0.142, "300 K": 0.142, "400 K": 0.143, "500 K": 0.144, "600 K": 0.144}}, "dielectric_response": {"method": "Perturbation theory in r²SCAN+rVV10 by our DFT code, on one shifted k-point, with the ions' part from the harmonic modes at Γ. One soft mode can dominate that part in a cell.", "known_error": "These weren't checked against measurements, and defect levels in a quenched cell's gap can inflate them. In 99 chalcogenide cells the electronic constant was a median 6% above that of a method in VASP, and the static one 9%. In this cell, the program warned that the k-points may be too few for this response.", "electronic_dielectric_constant": 12.0, "static_dielectric_constant": 21.2, "mean_born_charges_e": {"As": -0.33, "Ge": 2.41, "Sb": 2.16, "Se": -1.86}}, "run_times": ["r²SCAN+rVV10 relaxation, perturbation theory with a field and Allen–Feldman sums in our DFT code (100 atoms): 1,118 s on 16 vCPUs (AMD EPYC)."]}